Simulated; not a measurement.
{"formula": "Ca2Pd4Zn3", "space_group": "Cmce", "property": "electric field gradients and quadrupole couplings", "method": {"name": "r²SCAN", "program": "our DFT code", "known_error": "In our tests on 74 crystals, 83 quadrupole couplings of various elements lay typically 10% from the measured ones, and within 25% four times in five, though small ones can be far off."}, "notes": ["The gradients are for atoms at rest. Vzz is the tensor's principal value of largest size. A coupling is the size of eQVzz/h, for the isotope's tabulated quadrupole moment Q (Stone, IAEA, INDC(NDS)-0833, 2021). A site's number counts its element's sites in the structure's order."], "caution": "Some of these results are doubtful; see the notes after them.", "structure": {"cell": {"a": 5.62, "b": 15.168, "c": 7.463}, "sites": [["Ca", "8f", 0, 0.1075, 0.4131], ["Pd", "8e", 0.25, 0.4367, 0.25], ["Pd", "8f", 0, 0.1766, 0.0189], ["Zn", "4a", 0, 0, 0], ["Zn", "8e", 0.25, 0.2693, 0.25]], "relaxed_in": "r²SCAN", "starting_structure": "a calculated one from the Open Quantum Materials Database"}, "values": {"sites": {"Ca": {"Vzz_1e21_V_per_m2": -0.6, "asymmetry": 0.86, "isotope": "43Ca", "quadrupole_coupling_size_MHz": 0.591, "highest_NQR_line_MHz": 0.117}, "Pd1": {"Vzz_1e21_V_per_m2": -11.2, "asymmetry": 0.6, "isotope": "105Pd", "quadrupole_coupling_size_MHz": 179, "highest_NQR_line_MHz": 50.7}, "Pd2": {"Vzz_1e21_V_per_m2": -7.37, "asymmetry": 0.29, "isotope": "105Pd", "quadrupole_coupling_size_MHz": 118, "highest_NQR_line_MHz": 34.7}, "Zn1": {"Vzz_1e21_V_per_m2": -6.48, "asymmetry": 0.14, "Vzz_axis": "at 35° to its shortest bond (to Pd)", "isotope": "67Zn", "quadrupole_coupling_size_MHz": 19.1, "highest_NQR_line_MHz": 5.71}, "Zn2": {"Vzz_1e21_V_per_m2": 1.23, "asymmetry": 0.01, "Vzz_axis": "at 90° to its shortest bond (to Pd)", "isotope": "67Zn", "quadrupole_coupling_size_MHz": 3.62, "highest_NQR_line_MHz": 1.09}}}, "ground_state": {"method": "r²SCAN", "program": "our DFT code", "energy_above_hull_meV_per_atom": 5, "magnetic_order": "none"}, "notes_on_the_results": {"notes": ["The gradient at Pd1 and Pd2 is what is left of large parts that cancel. In our repeats of gradients over 0.3 × 10²¹ V/m² that passed our other checks, our DFT code's and VASP's sizes differed by over a quarter at 3 of 36 sites of Pd and 12 of 55 of Pt.", "At Ca, Pd1 and Pd2, a coarser mesh of k-points may change the gradient by up to a quarter, or by 0.04 × 10²¹ V/m² where it is small.", "Where the asymmetry is near 1, Vzz's sign and axis say little."]}, "run_times": {"this_property": ["Our DFT code, r²SCAN single point with electric field gradients, 2 runs (18 atoms): 19 s (320 k-points) and 27 s (672 k-points) on 16 vCPUs (AMD EPYC)."]}}